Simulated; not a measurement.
{"formula": "CaCuN", "space_group": "P4_2/mmc", "property": "point defect", "of": {"defect": "Ca on Cu's site"}, "method": {"name": "HSE06 supercell at one k-point, with the atoms held where r²SCAN left them after a search in PBEsol, and corrected for its size", "program": "VASP 6.6.1, with our DFT code for the band gap and the permittivities, and pydefect 0.10.1 for the correction"}, "notes": ["Only the nearest neighbours are listed, so longer bonds may be left out.", "A shallow level's depth isn't the hybrid's own, since the model takes its mass and permittivity from the study in r²SCAN."], "caution": "Some of these results are doubtful; see the notes after them.", "structure": {"cell": {"a": 3.667, "c": 6.755}, "sites": [["Ca", "2e", 0, 0, 0.25], ["Cu", "2b", 0.5, 0.5, 0], ["N", "2c", 0, 0.5, 0]], "relaxed_in": "r²SCAN", "starting_structure": "a calculated one from the Alexandria database"}, "values": {"host_band_gap_eV": 1.38, "stable_charges": [1, 0], "further_charges_may_be_stable": true, "transition_levels": [{"charges": "+1/0", "above_valence_band_eV": 1.37, "below_conduction_band_eV": 0.01, "kind": "shallow donor"}]}, "ground_state": {"method": "r²SCAN", "program": "our DFT code", "energy_above_hull_meV_per_atom": 0, "magnetic_order": "none"}, "notes_on_the_results": {"notes": ["Charges from +1 to −1 were calculated, in a supercell of 48 atoms whose images lie 10.0 Å apart. There, at one mean-value k-point, away from Γ, VASP relaxed eleven defect structures with PBEsol, and then, with r²SCAN, the best at each charge that the defect held. A relaxation stops, often at its first step in the second functional, once it is predicted to gain under 4 meV more in the first or 8 meV in the second, and that gain is counted. One that runs out of steps may have up to 50 meV left. The size correction (after Kumagai and Oba) uses a static permittivity of 12.2 to 17.6 by axis, from our DFT code's perturbation theory with r²SCAN. That functional gives this crystal a direct gap of only 0.51 eV, so the permittivity is a rough one, from a coarse k-mesh that avoids the points of high symmetry.", "VASP then ran HSE06 on two of the defect's structures and on the perfect cell, with the atoms held. Those are the states that were stable in r²SCAN or might become so, and the hybrid hasn't tested any other charge. The valence-band top is the perfect cell's highest level, moved by r²SCAN's step from its k-point to the true top, and the gap of 1.4 eV is HSE06's by our DFT code.", "As the Fermi level rises through the gap, the defect's charge goes from +1 to 0. (+1/0) is shallow: no deeper state of its electron was found, and a hydrogen-like model with a calculated band mass of 0.25 free-electron masses binds it by roughly 0.014 eV. No negative state was found to be stable in the gap.", "Counting from the valence-band top, the study from r²SCAN's energies, in the same gap, has (+1/0) shallow, about 0.014 eV from the conduction-band bottom by a hydrogen-like model.", "At a charge of +1, it has 2 N at 2.13 Å, where Cu had 2 N at 1.83 Å, and lies 0.9 Å off the site.", "At a charge of −1 the extra electrons spread widely from each of the search's usual starting structures that settled in PBEsol, whose conduction band lies too low. So three distorted starting structures were relaxed again at a k-point where that band lies 0.10 eV higher. None gave a settled structure with those electrons localised in the gap. A DX centre isn't ruled out.", "The remaining notes are on the crystal's structure and ground state.", "In r²SCAN, a gap as narrow as this crystal's is often half the real one, or less."], "on_the_method": {"known_error": "This sort of defect wasn't checked systematically, but donors' levels deeper than 0.1 eV were 0.3 eV from measured ones on average, and anion vacancies' 0.5 eV."}}, "run_times": {"this_property": ["Our DFT code, r²SCAN single point (6 atoms, 100 k-points): 5 s on 4 vCPUs (Intel Xeon).", "Our DFT code, HSE06 single point with band energies (6 atoms, 216 k-points, bands at 2 k-points): 54 s on 16 vCPUs (Intel Xeon).", "Our DFT code, r²SCAN single point with band energies (6 atoms, 216 k-points, bands at 4 k-points): 5 s on 4 vCPUs (Intel Xeon).", "Our DFT code, r²SCAN DFPT permittivity and Born charges with their ground state (6 atoms, 108 k-points): 2.1 min on 4 vCPUs (Intel Xeon).", "Our DFT code, r²SCAN DFPT Γ-point phonons with their ground state (6 atoms, 108 k-points): 4.4 min on 4 vCPUs (Intel Xeon).", "pydefect, finite-size charge corrections, 10 runs: 1 to 3 s each on 4 vCPUs (AMD EPYC), summing to 21 s.", "Its runs, timed or not, include those on the perfect crystal, and the semilocal search for the defect's structures."]}}